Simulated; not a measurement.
{"formula": "CaHgAl2Br8", "space_group": "R-3", "property": "spin–orbit splittings at the band edges", "method": {"name": "r²SCAN with spin–orbit coupling", "program": "dft", "known_error": "In our tests on 11 semiconductors with no atom heavier than tellurium, r²SCAN's split-off energies were typically 5% under the measured ones (in Carrier and Wei, arXiv:cond-mat/0403409), while its gaps are usually too narrow, and its spin splittings have had only one test against measurement (Sakano et al., arXiv:1205.3005)."}, "notes": ["The bands, and so the gap, were made self-consistent with spin–orbit coupling, with no atom moved.", "The crystal has an inversion, which with time reversal keeps every level twofold, so no band's spins are split.", "Coordinates of k are in the reciprocal axes of the conventional cell.", "The remaining notes are on the crystal's structure and ground state.", "The gap of a halide in r²SCAN+rVV10 is typically 25 to 35% too narrow, by our tests."], "caution": "The crystal's structure or ground state is in some doubt; see the notes after the results.", "structure": {"cell": {"a": 6.752, "c": 28.849}, "sites": [["Ca", "3a", 0, 0, 0], ["Hg", "3b", 0, 0, 0.5], ["Al", "6c", 0, 0, 0.2456], ["Br", "6c", 0, 0, 0.1679], ["Br", "18f", 0.0166, 0.3312, 0.2752]], "relaxed_in": "r²SCAN+rVV10", "starting_structure": "a calculated one from the Alexandria database"}, "values": {"r²SCAN_gap_without_the_coupling_eV": 3.39, "r²SCAN_gap_with_the_coupling_eV": 3.39, "valence_top_at": "zone-boundary point k = (0, 0.5, 1)", "conduction_bottom_at": "zone-boundary point k = (0, 0.5, 1)", "valence_spin_splitting_meV": 0, "valence_spin_splitting_coefficient_α_eV_Å": 0, "conduction_spin_splitting_meV": 0, "conduction_spin_splitting_coefficient_α_eV_Å": 0}, "ground_state": {"method": "r²SCAN+rVV10", "program": "dft", "energy_above_hull_meV_per_atom": 45, "magnetic_order": "none"}, "notes_on_the_results": {"notes": ["Without the coupling, neither edge is a threefold level that lies clear of the other bands, so no split-off energy is given.", "The remaining notes are on the crystal's structure and ground state.", "The crystal's relaxation moved far from the starting structure."]}, "run_times": {"this_property": ["r²SCAN single point, 2 runs (12 atoms): 9 s (32 k-points) and 14 s (108 k-points) on 4 vCPUs (Intel Xeon).", "r²SCAN single point with band energies (12 atoms, 32 k-points, bands at 50 k-points): 13 s on 16 vCPUs (Intel Xeon).", "r²SCAN single point with band energies, 2 runs (12 atoms, 32 k-points): 19 s (bands at 15 k-points) and 31 s (bands at 38 k-points) on 4 vCPUs (Intel Xeon).", "r²SCAN+SOC single point with band energies (12 atoms, 32 k-points, with a search for the band edges over many further k-points): 16 s on 16 vCPUs (Intel Xeon).", "Together these used 13 vCPU-minutes."]}}